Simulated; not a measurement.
{"step": "cyclo[CCHCH(O)CHCH]* → cyclo[CCCH(O)CHCH]* + H*", "face": "Ir(211)", "about": "Part of a network of reactions for the thermal atomic layer deposition of Ir on itself. The slab was cut from the crystal at rev-vdW-DF2's lattice (a = 3.859 Å), and is 8.5 Å thick, with its lowest 50% of atoms held. It has (111) terraces three atoms wide, between (100) steps. In rev-vdW-DF2's tests of this slab with Cl, CO and an adatom, a finer k-mesh than the energies' moved an energy of adsorption by up to 0.008 eV (0.4%), a wider cell (where the site was the same) by 0.009 eV (0.5%), and more held layers by 0.02 eV (1.2%), where the percentages are of those energies' mean size.", "method": "Plane-wave PAW DFT in our DFT code. rev-vdW-DF2 made the structures and vibrations, from starts that learned potentials proposed, and r²SCAN+rVV10, optB88-vdW and RPBE are single points on those structures. optB88-vdW is close kin to rev-vdW-DF2, so their agreement shows little, and RPBE has no dispersion, so it binds large fragments too weakly. A star marks what is adsorbed. Each fragment is alone in its cell on a clean face, where a film that grows is crowded and rough. Energies are electronic, with no zero-point energy unless they say so. The slab is Ir72, with its lowest 36 atoms held, in a cell of 1.09 nm² by 25 Å, with a dipole correction. Its k-mesh is 2×2 shifted for structures and 3×3 shifted for energies, which are extrapolated from a Gaussian smearing of 0.2 eV. Each energy had a search for lower electronic states. rev-vdW-DF2's also tested for a magnet, and the other methods have spin only where it found one. Wavenumbers are with the slab held still, so by the reduced mass the stretch of a bond to one of its atoms is too low, by up to about half where that atom is much the lighter. Reactants and products are each at their lowest found, and apart, from runs that aren't among those timed here. Atoms count as bonded within 1.22 times the sum of their covalent radii plus 0.1 Å, and hollows of different stacking aren't told apart.", "search": "The learned potential PET-MAD began 18 scans and 40 guesses with the bonds half made, and refined the lowest, which it also tried at 24 other places. Another learned potential climbed from 32 copies of the lowest tops. DFT tried 2 of the lowest paths, and a lower one may exist. Moves between sites and conformers are taken to be faster than the step. One calculator jumped between all these structures, which is the likely cause of any warning on its trajectory's energy.", "known_errors": ["Against 15 barriers of small molecules on Ru, Rh, Ir and NiAl, derived from measurements (three are those of functionals that match molecular beams, one of them RPBE), the mean absolute error was 0.41 eV (46% of the mean size) in rev-vdW-DF2, 0.50 (55%) in r²SCAN+rVV10, 0.35 (39%) in optB88-vdW and 0.16 (18%) in RPBE. On average rev-vdW-DF2 put the 7 from the gas 0.56 eV (77%) too low, the 5 splittings on the surface 0.29 eV (31%) too low and the 3 recombinations 0.28 eV (22%) too high. In rev-vdW-DF2, 29 differences between them of over 0.2 eV (0.87 on average) were 58% off, and 86% had the right sign. So rev-vdW-DF2 missed our pass mark (0.2 eV and 25%, with differences under 50% off and 85% right in sign). RPBE met it. Trends between faces are barely tested. No measured case had a halogen, a precursor or a large ligand, or was on Mo or a silicide.", "A random 162 steps were searched again on PET-MAD alone, about three times as hard and from another seed. In rev-vdW-DF2 its top was over 0.1 eV lower (about 14% of a typical barrier) in 24, and that much higher in 11. Only 10 of the lower ones were converged saddles that lead to the products, and those were at most 0.5 eV lower.", "As a test of the program alone, VASP made r²SCAN+rVV10 single points on the same structures for 1099 steps of smaller fragments without spin. Its barriers differed from our DFT code's by a mean 0.004 eV (0.6% of their mean size), and by at most 0.03."], "outcome": "The top is a saddle that was converged on DFT's forces, with a negative curvature along its mode. DFT relaxations from its two sides gave the structures before and after it. Those could stop at 0.05 eV/Å, so either may be a shelf and no true minimum.", "top_above_the_reactants_eV": {"rev-vdW-DF2": 0.69, "r²SCAN+rVV10": 0.58, "optB88-vdW": 0.84, "RPBE": 1.01, "range": "0.43 eV, 55% of their mean size (0.26 eV without RPBE)"}, "reaction_energy_eV": {"rev-vdW-DF2": -0.28, "r²SCAN+rVV10": -0.47, "optB88-vdW": -0.14, "RPBE": 0.02, "range": "0.49 eV, 215% of their mean size (0.33 eV without RPBE)", "signs": "too near zero to tell"}, "rates": {"about": "By transition-state theory, at kT/h over the highest in free energy of the top and the two sides, with no tunnelling, diffusion or count of equivalent paths. Where two fragments meet, a constant is per site, and is to be multiplied by both coverages. The adsorbate's atoms vibrate harmonically on a rigid slab, with imaginary modes and those under 50 cm⁻¹ raised to that, which understates the entropy of what is loosely bound.", "°C": [200, 300, 400], "forward": {"rev-vdW-DF2_zero_point_change_to_the_top_eV": -0.16, "rev-vdW-DF2_prefactor_over_the_top_at_300_°C_per_s": "9.2e+12", "log10_rate_constant_per_s": {"rev-vdW-DF2": [7.2, 8.3, 9.1], "r²SCAN+rVV10": [8.4, 9.2, 9.9], "optB88-vdW": [5.6, 7.0, 7.9], "RPBE": [3.8, 5.5, 6.6], "range": [4.6, 3.7, 3.3], "range_without_RPBE": [2.8, 2.2, 2.0]}}, "backward": {"rev-vdW-DF2_zero_point_change_to_the_top_eV": -0.02, "rev-vdW-DF2_prefactor_over_the_top_at_300_°C_per_s": "6.1e+12", "log10_rate_constant_per_s": {"rev-vdW-DF2": [2.7, 4.5, 5.7], "r²SCAN+rVV10": [1.8, 3.8, 5.1], "optB88-vdW": [2.5, 4.3, 5.6], "RPBE": [2.4, 4.3, 5.6], "range": [0.9, 0.7, 0.6], "range_without_RPBE": [0.9, 0.7, 0.6]}}}, "in_rev-vdW-DF2": {"apart": {"cyclo[CCHCH(O)CHCH]*": "O to 1 Ir; C to 1 Ir (×3); C to 2 Ir", "H*": "H to 2 Ir", "cyclo[CCCH(O)CHCH]*": "O to 1 Ir; C to 2 Ir (×2); C to 1 Ir (×2)"}, "along_the_path": {"before": {"eV_against_the_top_on_the_structures_mesh": -0.15, "parting_C4–H5_Å": 1.14, "bonded": "O to 1 Ir; C to 2 Ir (×2); C to 1 Ir (×2)"}, "top": {"eV_against_the_top_on_the_structures_mesh": 0.0, "parting_C4–H5_Å": 1.45, "bonded": "O to 1 Ir; C to 2 Ir (×2); H to 1 Ir; C to 1 Ir (×2)"}, "after": {"eV_against_the_top_on_the_structures_mesh": -0.47, "parting_C4–H5_Å": 2.77, "bonded": "O to 1 Ir; C to 2 Ir (×2); H to 2 Ir; C to 1 Ir (×2)"}}, "at_the_top": {"bonds_to_the_slab_Å": {"O1–Ir(s)": [1.97], "C4–Ir(s)": [2.14, 2.15], "H5–Ir(s)": [1.68], "C6–Ir(s)": [2.04, 2.18], "C7–Ir(s)": [2.32], "C9–Ir(s)": [2.08]}, "own_bonds_Å": {"O1–C2": 1.4, "C2–C4": 1.54, "C4–C6": 1.45, "C6–C7": 1.52, "C2–C9": 1.55, "C7–C9": 1.51}, "bader_charge_e": -0.83, "bader_charges_e": {"O1": -0.94, "C2": 0.57, "C4": -0.21, "C6": -0.2, "C7": -0.11, "C9": -0.12}, "work_function_eV": {"clean": 5.53, "with_it": 4.99}, "d_band_centre_of_the_bonded_atoms_when_clean_eV": -2.08, "largest_move_of_a_slab_atom_Å": 0.21, "wavenumbers_cm-1": "668i 167 218 299 360 413 431 459 490 531 555 594 706 714 817 885 922 931 974 993 1007 1117 1154 1186 1220 1266 1903 2833 2957 3003", "structure_Å": "O1 0.00 0.00 1.55; C2 -0.57 1.27 1.72; H3 -0.18 1.63 2.70; C4 -0.27 2.37 0.68; H5 1.01 2.90 1.10; C6 -1.40 3.27 0.57; C7 -2.60 2.68 1.29; H8 -3.08 3.34 2.03; C9 -2.12 1.32 1.72; H10 -2.59 0.89 2.61; Ir(s) -0.46 -1.22 0.06; Ir(s) -1.10 2.19 -1.31; Ir(s) 1.36 3.06 -0.53; Ir(s) -0.85 4.84 -0.61; Ir(s) -4.53 2.27 0.06; Ir(s) -2.70 0.33 0.00"}}, "run_times": ["a search for a fragment's poses with the learned potential PET-MAD (82 atoms): 557 s on 16 vCPUs (Intel Xeon).", "a search for a step's saddles with the learned potential PET-MAD (82 atoms): 1,387 s on 16 vCPUs (Intel Xeon).", "rev-vdW-DF2 search for a saddle and its ends in our DFT code, with the learned potential PET-MAD choosing the steps, 2 runs (82 atoms): 542 to 1,016 s each on 16 vCPUs (AMD EPYC, Intel Xeon).", "rev-vdW-DF2 relaxation of a slab in our DFT code (72 atoms): 37 s on 16 vCPUs (AMD EPYC).", "rev-vdW-DF2 single point on a slab in our DFT code, with a search for lower electronic states, 3 runs (72 to 82 atoms): 23 to 1,077 s each on 16 vCPUs (AMD EPYC, Intel Xeon).", "r²SCAN+rVV10 single point on a slab in our DFT code, with a search for lower electronic states, 2 runs (72 to 82 atoms): 120 to 173 s each on 16 vCPUs (AMD EPYC).", "optB88-vdW single point on a slab in our DFT code, with a search for lower electronic states, 2 runs (72 to 82 atoms): 48 to 83 s each on 16 vCPUs (AMD EPYC).", "RPBE single point on a slab in our DFT code, with a search for lower electronic states, 2 runs (72 to 82 atoms): 37 to 44 s each on 16 vCPUs (AMD EPYC).", "searches for saddles and their ends with a learned potential, and not DFT (82 atoms): 20 s on one shared H100.", "rev-vdW-DF2 force constants of an adsorbate by finite differences in our DFT code, 2 runs (82 atoms): 528 to 640 s each on 16 vCPUs (AMD EPYC)."]}